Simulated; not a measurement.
{"formula": "K4(H2P2O7)2·H2O", "space_group": "C2/c", "property": "point defect", "of": {"defect": "interstitial H"}, "method": {"name": "HSE06 supercell at one k-point, with the atoms held where r²SCAN left them after a search in PBEsol, and corrected for its size", "program": "VASP 6.6.1, with our DFT code for the band gap and the permittivities, and pydefect 0.10.1 for the correction", "known_error": "Hydrogen's levels were 0.09 eV from measured ones on average in eight semiconductors, though in wide gaps it came out deep where a shallow state is also seen."}, "notes": ["Charges from +1 to −1 were calculated, in a supercell of 116 atoms whose images lie 9.7 Å apart. There, at one mean-value k-point, away from Γ, VASP relaxed eleven defect structures with PBEsol, and then, with r²SCAN, the best at each charge that the defect held. A relaxation stops, often at its first step in the second functional, once it is predicted to gain under 4 meV more in the first or 8 meV in the second, and that gain is counted. One that runs out of steps may have up to 50 meV left. The size correction (after Kumagai and Oba) uses a static permittivity of 5.0 to 5.6 by axis.", "Only its likeliest places were calculated, so a lower one may have been missed. Only the nearest neighbours are listed, so longer bonds may be left out.", "The remaining notes are on the crystal's structure and ground state.", "The gap in r²SCAN is typically 20 to 30% too narrow, by our tests."], "caution": "Some of these results are doubtful; see the notes after them.", "structure": {"cell": {"a": 18.031, "b": 6.925, "c": 14.262, "beta": 121.07}, "sites": [["K", "8f", 0.0164, 0.2233, 0.3961], ["K", "8f", 0.2232, 0.4079, 0.3711], ["H", "8f", 0.0494, 0.4122, 0.7868], ["H", "8f", 0.0911, 0.2983, 0.65], ["H", "8f", 0.1461, 0.2398, 0.9665], ["P", "8f", 0.1409, 0.0937, 0.7846], ["P", "8f", 0.1697, 0.4456, 0.0939], ["O", "4e", 0, 0.5009, 0.25], ["O", "8f", 0.0828, 0.1565, 0.6608], ["O", "8f", 0.1112, 0.4856, 0.1377], ["O", "8f", 0.1142, 0.1009, 0.3003], ["O", "8f", 0.148, 0.2394, 0.0389], ["O", "8f", 0.1444, 0.2548, 0.8581], ["O", "8f", 0.1751, 0.4044, 0.5224], ["O", "8f", 0.2354, 0.0826, 0.7962]], "relaxed_in": "r²SCAN", "starting_structure": "a calculated one from the Materials Project"}, "values": {"host_band_gap_eV": 7.12, "stable_charges": [1, -1], "transition_levels": [{"charges": "+1/-1", "above_valence_band_eV": 4.28, "below_conduction_band_eV": 2.83}]}, "ground_state": {"method": "r²SCAN", "program": "our DFT code", "energy_above_hull_meV_per_atom": 14, "magnetic_order": "none"}, "notes_on_the_results": {"notes": ["VASP then ran HSE06 on three of the defect's structures and on the perfect cell, with the atoms held. Those are the states that were stable in r²SCAN or might become so, and the hybrid hasn't tested any other charge. The valence-band top is the perfect cell's highest level, moved by r²SCAN's step from its k-point to the true top, and the gap of 7.1 eV is HSE06's by our DFT code.", "As the Fermi level rises through the gap, the defect's charge goes from +1 to −1. (+1/−1) lies 4.28 eV above the valence-band top and 2.83 eV below the conduction-band bottom. It takes more than one electron at once (negative U), and there the charge 0 lies 2.48 eV higher.", "Counting from the valence-band top, the study from r²SCAN's energies, in the same gap, has (+1/−1) at 4.15 eV.", "At a charge of +1, it has 1 O at 1.05 Å, and 2 O atoms have moved 0.6 to 0.7 Å towards it. At a charge of −1, it has 1 P at 1.40 Å, and one P atom has moved 0.9 Å towards it.", "HSE06 often makes so wide a gap too narrow, by a few tenths of an eV or, in the widest, by over 2 eV, so levels may lie further from one edge or both than is given, and one just inside the true gap may be missed."]}, "run_times": {"this_property": ["Our DFT code, r²SCAN single point (58 atoms, 24 k-points): 20 s on 16 vCPUs (Intel Xeon).", "Our DFT code, HSE06 single point with band energies (58 atoms, 12 k-points, bands at 1 k-point): 8.8 min on 32 vCPUs (Intel Xeon).", "Our DFT code, r²SCAN single point with band energies (58 atoms, 30 k-points, bands at 4 k-points): 28 s on 16 vCPUs (Intel Xeon).", "Our DFT code, r²SCAN DFPT Γ-point phonons, permittivity and Born charges with their ground state (58 atoms, 24 k-points, further k-points of its own for the field's response): 7.4 min on 16 vCPUs (Intel Xeon).", "pydefect, finite-size charge corrections, 14 runs: 2 to 4 s each on 4 vCPUs, summing to 37 s.", "Its runs, timed or not, include those on the perfect crystal, and the semilocal search for the defect's structures."]}}